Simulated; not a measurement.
{"formula": "TiNBr", "space_group": "Pmmn", "property": "self-trapping of a carrier as a small polaron", "of": {"carrier": "electron"}, "method": {"name": "r²SCAN+rVV10 supercell at one k-point, searched from several distortions in PBEsol, with the carrier's self-interaction avoided by taking its energy from an orbital of the distorted, neutral cell and its forces from a run with a twentieth of it", "program": "VASP 6.6.1, with our DFT code for the permittivities", "known_error": "In 34 cases in oxides and halides, of which only three were free holes, it agreed with measurement on whether a carrier traps itself."}, "notes": ["A starting distortion around a single atom was calculated for Ti, and for no other element."], "caution": "The crystal's structure or ground state is in some doubt; see the notes after the results.", "structure": {"origin_choice": 2, "cell": {"a": 3.354, "b": 3.913, "c": 8.333}, "sites": [["Ti", "2a", 0.25, 0.25, 0.0903], ["N", "2b", 0.25, 0.75, 0.041], ["Br", "2b", 0.25, 0.75, 0.6718]], "relaxed_in": "r²SCAN+rVV10", "starting_structure": "a measured one from the Crystallography Open Database"}, "values": {"trapping_energy_eV": 0.0}, "ground_state": {"method": "r²SCAN+rVV10", "program": "our DFT code", "energy_above_hull_meV_per_atom": 0, "magnetic_order": "none"}, "notes_on_the_results": {"notes": ["The supercell has 48 atoms, and its images lie 10.3 Å apart. In that cell, at one mean-value k-point, away from Γ, VASP relaxed two starting distortions with PBEsol, in which none bound the electron, and then the likeliest of them with r²SCAN+rVV10. In r²SCAN+rVV10, at that k-point, the undistorted cell's lowest empty orbital is 94% on Ti, counting only what lies within spheres about the atoms, which would miss much of it if it is s-like.", "No self-trapped electron was found. From the likeliest starting structure it spread too far to count as localised in both functionals, even when the forces that it exerts on the atoms were artificially increased. So the trapping energy is given as 0. A large polaron, wider than the cell, isn't ruled out.", "The remaining notes are on the crystal's structure and ground state.", "At its size, the gap in r²SCAN+rVV10 is typically 20 to 40% too narrow, by our tests, and can be under half the real one."]}, "run_times": {"this_property": ["Our DFT code, r²SCAN single point, 2 runs (6 atoms): 5 s (336 k-points) and 7 s (80 k-points) on 4 vCPUs.", "Our DFT code, r²SCAN single point with band energies, 2 runs (6 atoms, 210 k-points): 4 s (bands at 12 k-points) and 13 s (bands at 219 k-points) on 4 vCPUs.", "Our DFT code, r²SCAN DFPT Γ-point phonons, permittivity and Born charges with their ground state (6 atoms, 210 k-points, 1,666-point k-mesh for the density and further k-points of its own for the field's response): 2.3 min on 16 vCPUs (Intel Xeon)."]}}